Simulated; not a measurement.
{"formula": "Y4NiIn", "space_group": "F-43m", "property": "plasma frequency and Fermi velocity", "method": {"name": "r²SCAN", "program": "The DFT code and BoltzTraP2 26.3.1", "known_error": "In our tests on 28 metals, its plasma frequencies missed the measured ones by 13% in the median and were mostly too high, most of all in the magnets Fe and FeSn, at 1.7 and 2.6 times the measured."}, "notes": ["BoltzTraP2 interpolated the bands from 220 irreducible k-points. The sums over the Fermi surface are at 300 K, without spin–orbit coupling. The plasma frequency is Drude's, unscreened. All electrons are taken to have one mean free path λ, which isn't calculated. Correlations that make electrons heavier are left out."], "structure": {"cell": {"a": 13.604}, "sites": [["Y", "16e", 0.0984, 0.0984, 0.0984], ["Y", "24f", 0.3114, 0, 0], ["Y", "24g", 0.5613, 0.25, 0.25], ["Ni", "16e", 0.8924, 0.8924, 0.8924], ["In", "16e", 0.3327, 0.3327, 0.3327]], "relaxed_in": "r²SCAN", "starting_structure": "a calculated one from the Alexandria database"}, "values": {"plasma_frequency_eV": 1.51, "rms_fermi_velocity_1e5_m_per_s": 1.46, "resistivity_times_mean_free_path_1e-16_ohm_m2": 34.6}, "ground_state": {"method": "r²SCAN", "program": "dft", "energy_above_hull_meV_per_atom": 13, "magnetic_order": "none"}, "notes_on_the_results": {"notes": ["On their own k-mesh, these sums have 1.06 states per eV and atom at the Fermi level."]}, "run_times": {"this_property": ["r²SCAN single point with band energies, 9 runs (24 atoms, 4×4×4 k-mesh): from 18 s (bands at 45 k-points) to 3.6 min (bands at 320 k-points) on 16 vCPUs, summing to 14 min.", "BoltzTraP2, band interpolation and Boltzmann transport, 5 runs (24 atoms): from 3 s (13 bands, 20 irreducible k-points) to 6 s (13 bands, 220 irreducible k-points) on 4 vCPUs (Intel Xeon), summing to 19 s.", "Together these used 3.8 vCPU-hours."]}}